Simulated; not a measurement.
{"formula": "LiGeTe2", "space_group": "P-1", "property": "band gap", "method": {"name": "HSE06, without phonons or spin–orbit coupling, but for the values that name the coupling", "program": "dft", "known_error": "In our tests on 27 semiconductors to which it gave under 1 eV, HSE06 missed the measured gap by 0.2 eV on average."}, "notes": ["HSE06's band edges were sought on its k-mesh, at points where the ground state's bands lie at or near their edges, and where its own levels pointed to a narrower gap. So a place that symmetry doesn't fix is usually taken from those bands, and is only rough.", "The change that spin–orbit coupling makes to the gap is from HSE06 made self-consistent with it.", "In our tests on 16 gaps under 4 eV, HSE06 with the coupling was 0.2 eV narrower than measured on average, and it can be 1 eV narrower in an ionic crystal.", "Coordinates of k are in the reciprocal axes of the conventional cell."], "values": {"band_gap_eV": 0.99, "gap_type": "indirect", "valence_top_at": "Γ", "conduction_bottom_at": "zone-boundary point k = (0.5, 0.5, 0)", "least_direct_gap_eV": 1.23, "least_direct_gap_at": "near k = (0.03, 0.46, 0.44)", "band_gap_with_spin_orbit_eV": 0.94, "least_direct_gap_with_spin_orbit_eV": 1.17}, "structure": {"cell": {"a": 7.262, "b": 9.113, "c": 11.342, "alpha": 75.89, "beta": 77.15, "gamma": 70.77}, "sites": [["Li", "1a", 0, 0, 0], ["Li", "1f", 0.5, 0, 0.5], ["Li", "2i", 0.0149, 0.3498, 0.6889], ["Li", "2i", 0.4704, 0.321, 0.1785], ["Ge", "2i", 0.039, 0.0398, 0.2928], ["Ge", "2i", 0.0487, 0.742, 0.5975], ["Ge", "2i", 0.066, 0.6105, 0.95], ["Te", "2i", 0.2435, 0.3332, 0.4273], ["Te", "2i", 0.2499, 0.1501, 0.092], ["Te", "2i", 0.2556, 0.0126, 0.7531], ["Te", "2i", 0.2656, 0.6668, 0.0811], ["Te", "2i", 0.2742, 0.5199, 0.7431], ["Te", "2i", 0.3003, 0.8018, 0.4005]], "relaxed_in": "r²SCAN+rVV10", "starting_structure": "a calculated one from the Materials Project"}, "ground_state": {"method": "r²SCAN+rVV10", "program": "dft", "energy_above_hull_meV_per_atom": 0, "band_gap_eV": 0.58, "band_gap_with_spin_orbit_eV": 0.54, "magnetic_order": "none"}, "run_times": {"this_property": ["HSE06 single point with band energies, 2 runs (24 atoms): 24 s (8 k-points, bands at 1 k-point) and 68 s (18 k-points, bands at 10 k-points) on 32 vCPUs.", "HSE06+SOC single point with band energies (24 atoms, 8 k-points, bands at 1 k-point): 77 s on 32 vCPUs (AMD EPYC).", "Together these used 90 vCPU-minutes."]}}